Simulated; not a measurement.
{"formula": "Ca4Mg3Ag", "space_group": "P4/mmm", "property": "plasma frequency and Fermi velocity", "method": {"name": "r²SCAN", "program": "Our DFT code and BoltzTraP2 26.3.1", "known_error": "In our tests on 28 metals, its plasma frequencies missed the measured ones by 13% in the median and were mostly too high, most of all in the magnets Fe and FeSn, at 1.7 and 2.6 times the measured."}, "notes": ["BoltzTraP2 interpolated the bands from 1467 irreducible k-points. The sums over the Fermi surface are at 300 K, without spin–orbit coupling. The plasma frequency is Drude's, unscreened. All electrons are taken to have one mean free path λ, which isn't calculated. Correlations that make electrons heavier are left out."], "values": {"plasma_frequency_eV": 5.13, "rms_fermi_velocity_1e5_m_per_s": 6.13, "resistivity_times_mean_free_path_1e-16_ohm_m2": 12.6, "lowest_plasma_frequency_eV": 4.89, "highest_plasma_frequency_eV": 5.25, "resistivity_times_mean_free_path_along_best_axis_1e-16_ohm_m2": 12.1, "resistivity_times_mean_free_path_along_worst_axis_1e-16_ohm_m2": 13.8}, "structure": {"cell": {"a": 3.874, "c": 15.772}, "sites": [["Ca", "2g", 0, 0, 0.1291], ["Ca", "2g", 0, 0, 0.389], ["Mg", "1c", 0.5, 0.5, 0], ["Mg", "2h", 0.5, 0.5, 0.2574], ["Ag", "1d", 0.5, 0.5, 0.5]], "relaxed_in": "r²SCAN", "starting_structure": "a calculated one from the Alexandria database"}, "ground_state": {"method": "r²SCAN", "program": "our DFT code", "energy_above_hull_meV_per_atom": 42, "magnetic_order": "none"}, "repeats": [{"of": "a sum over the Fermi surface", "report": ["Fermi surface at 300 K, on the structure that our DFT code relaxed, by BoltzTraP2 on VASP's bands in r²SCAN without spin–orbit coupling.", "The plasma frequency is 5.27 eV in the ab plane and 4.91 along c, with a root mean square of 5.15. The root-mean-square velocity is 6.16 × 10⁵ m/s. On its own k-mesh and at 300 K, this sum has 0.79 states per eV and atom at the Fermi level.", "With one mean free path for all electrons, the resistivity times that path is 12.1 × 10⁻¹⁶ Ω m² in the ab plane and 13.8 along c, with a harmonic mean of 12.6.", "Each run chooses its own uniform k-mesh, which here has 18,496 points, so part of any difference from another run may be the mesh's."], "run_times": {"this_calculation": ["BoltzTraP2, band interpolation and Boltzmann transport, 5 runs (8 atoms, 9 bands): from 6 s (225 irreducible k-points) to 24 s (1,467 irreducible k-points) on 4 vCPUs (AMD EPYC), summing to 60 s."]}}], "notes_on_the_results": {"notes": ["The plasma frequency is 5.25 eV in the ab plane and 4.89 along c, with a root mean square of 5.13. On their own k-mesh, these sums have 0.79 states per eV and atom at the Fermi level.", "The resistivity times λ is 12.1 × 10⁻¹⁶ Ω m² in the ab plane and 13.8 along c, with a harmonic mean of 12.6."]}, "run_times": {"this_property": ["Our DFT code, r²SCAN single point with band energies, 2 runs (8 atoms, 196 k-points): 18 s (bands at 98 k-points) and 21 s (bands at 44 k-points) on 4 vCPUs (AMD EPYC).", "Our DFT code, r²SCAN single point with band energies, 7 runs (8 atoms, 196 k-points): from 9 s (bands at 225 k-points) to 29 s (bands at 1,467 k-points) on 16 vCPUs (AMD EPYC), summing to 99 s.", "BoltzTraP2, band interpolation and Boltzmann transport, 5 runs (8 atoms, 9 bands): from 7 s (44 irreducible k-points) to 26 s (1,467 irreducible k-points) on 4 vCPUs (AMD EPYC), summing to 63 s.", "Together these used 33 vCPU-minutes."]}}